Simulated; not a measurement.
{"subject": "Diffusion of one Au adatom on Ti(0001) under 3% of biaxial tension", "series": ["Adatoms on Ti(0001) under 3% of biaxial tension, in which the adatom changes", "Au adatoms on Ti(0001), under strain, in which the biaxial strain changes"], "substrate": "The cell has Ti₆₄ and one adatom, in 11.95 × 11.95 Å at 60°, and is 22.2 Å high. It was cut from the hcp crystal (a = 2.901 Å in PBEsol, and r²SCAN+rVV10's c/a of 1.580), with close-packed rows along x, and its lowest 32 atoms are held. In PBEsol the slab's moments of over 0.3 μB are of both signs. The clean slab was relaxed in each semilocal method, also from one random shake, which found nothing lower by over 0.02 eV. No other reconstruction was tried, whatever the real face does.", "method": {"PBEsol": "Plane-wave PAW in the DFT code, with a cutoff of 420 eV (the middle of a smooth one), 3 × 3 k-points centred on Γ, Gaussian smearing of 0.15 eV extrapolated to zero, and a dipole correction. Spin is collinear, with a free moment. Each site and saddle is converged to 0.03 eV/Å on DFT's own forces, and each saddle's DFT curvature along its path is negative or nearly zero, unless a doubt says otherwise. Forces had an SCF tolerance of 1e-6 eV an atom, which is looser than the default. Each energy had the default, and the program's search for lower electronic states. In a magnetic slab that search keeps the order of the slab's moments.", "r²SCAN+rVV10": "Converged in the same way at its own lattice constant (+0.9%), with a cutoff of 450 eV. Its points began at PBEsol's, and it had no search of its own for other sites or paths.", "RPBE": "Converged in the same way at its own lattice constant (+2.3%), with a cutoff of 420 eV. Its points began at PBEsol's, and it had no search of its own for other sites or paths.", "search": "The learned potential PET-MAD-S v1.6.0, corrected to this case's 10 PBEsol points, proposed the structures. From 6 unlike places it found 2 sites and traced 2 paths between sites, and 5 exchanges with one surface atom, of which DFT followed the lowest if it came within about 0.6 eV of the hops. Every energy here is DFT's, but which sites a saddle joins, and the stability of each point in other directions, rest on that corrected potential. An exchange that DFT didn't follow can still end far below the adatom's lowest site.", "left_out": "The energies have no zero-point or thermal part, and no spin–orbit coupling. The cell is neutral, and the surface has no defects but those named."}, "known_errors": ["No measurement on a strained, capped, alloyed or partly covered metal was compared. Against 87 measured barriers on flat faces, mostly of metals, r²SCAN+rVV10's median error is 26% (0.08 eV), more often too high than too low, which misses our mark of 20%. Between cases that share an adatom or a substrate and differ by over 0.1 eV, it has the right order in 169 of 186 pairs, with a mean error of 47% of the mean difference. The measurements have errors too, and those of different laboratories sometimes differ severalfold. On the 67 that all three have, the median errors are 25% in r²SCAN+rVV10, 26% in PBEsol and 19% in RPBE.", "Against 26 measured adsorption energies of metal atoms, nearly all on metals, r²SCAN+rVV10's median error is 26% (0.53 eV; always guessing the measured median gives 15%), and it binds too strongly in 21. That misses our mark of 10%.", "A harder search from other starts, begun on another potential, was made for 24 random cases of this sort. It changed none of 31 barriers by over 0.03 eV, and 2 more had a value in only one of the searches. Rearranged structures are only met by chance, and it met one over 0.1 eV below the usual search's lowest in 1 of those cases. In one its lowest site was 1.6 eV (20%) higher.", "In 15 random cases on flat metals, two more layers with a finer k-mesh and more vacuum changed barriers by a mean of 0.01 eV (2% of their mean size) and at most 0.03 eV, and adsorption energies by a mean of 0.04 eV (1% or less of their mean size) and at most 0.14 eV. In 1 case the larger cell gave no barrier. In one more the two cells' lowest sites were unlike structures, 2.8 eV apart.", "In 11 random cases on flat metals, a wider cell changed barriers by a mean of 0.01 eV (3% of their mean size) and at most 0.07 eV, and adsorption energies by a mean of 0.04 eV (1% of their mean size) and at most 0.11 eV. In one more the two cells' lowest sites were unlike structures, 1.1 eV apart."], "meanings": "An adsorption energy is from the clean slab and the free atom, and is negative where the atom binds. A barrier for hopping is the highest saddle on the lowest route that was found from the adatom's lowest site to a copy of it, less that site's energy. A structure counts as rearranged, and not as a site, if an atom of the slab has left its place, or if the adatom lies over 2 Å below where it would touch the slab from above (by covalent radii).", "energies_eV": {"barrier for hopping, in the easiest direction": {"PBEsol": 0.119, "r²SCAN+rVV10": 0.126, "RPBE": 0.111}, "adsorption energy": {"PBEsol": -4.682, "r²SCAN+rVV10": -4.445, "RPBE": -3.641}}, "agreement_between_methods": ["The barrier for hopping spans 0.015 eV among these 3 methods, or 13% of their mean size.", "The adsorption energy spans 1.041 eV among these 3 methods, or 24% of their mean size.", "They agree on the sign of each energy that more than one of them gives."], "rates_per_second": {"about": "At 25, 100, 250 and 400 °C, for crossing one copy of that saddle from the site that its barrier counts from, by transition-state theory with no tunnelling or recrossing. Every method takes PBEsol's prefactors, which treat the adatom alone, on a held slab, as a quantum harmonic oscillator. The prefactors haven't been checked against measurements, and an error of 0.1 eV in a barrier changes a rate 49-fold at 25 °C and 5.6-fold at 400 °C.", "hopping, in the easiest direction": {"prefactor": "1.6e12, 1.6e12, 1.6e12, 1.6e12 (from vibrations of 1.7, 1.7 and 3.3 THz at the site, and 1.8 and 3.2 THz across the saddle)", "note": "The barrier is under 3 kT from 250 °C in PBEsol, r²SCAN+rVV10 and RPBE. The motion is then no longer by separate hops, and the rate is only a scale.", "PBEsol": "1.5e10, 3.9e10, 1.1e11, 2.0e11", "r²SCAN+rVV10": "1.2e10, 3.1e10, 9.7e10, 1.8e11", "RPBE": "2.1e10, 5.0e10, 1.3e11, 2.3e11", "fastest_over_slowest": "1.8, 1.6, 1.4, 1.3"}}, "routes_in_PBEsol": {"barrier for hopping, in the easiest direction": "Routes of this height span the whole plane. On the corrected potential one of them has 2 moves, of 1.7 and 1.7 Å, and advances by (1.5, 2.6) Å."}, "sites_and_saddles_in_PBEsol": {"lowest site": {"place": "an fcc hollow (above no atom of the second layer)", "nearest_neighbours_A": "1 Ti at 2.60, 2 Ti at 2.61", "height_over_the_clean_slab's_outermost_atom_A": 1.88, "most_displaced_atom_of_the_slab": "Ti, by 0.09 Å", "adatom's_Hirshfeld_moment_muB_along_the_top_layer's": 0.02, "change_in_the_work_function_eV": -0.02, "atoms_around_the_adatom_A": "Au 0.00 0.00 0.00; Ti -1.54 0.88 -1.91; Ti 1.54 0.88 -1.91; Ti 0.00 -1.78 -1.90; Ti 0.00 3.42 -1.83; Ti -2.97 -1.72 -1.83; Ti 2.97 -1.72 -1.83"}, "saddle of the hop": {"energy_over_the_lowest_site_eV": 0.119, "place": "0.2 Å from an hcp hollow (above an atom of the second layer)", "nearest_neighbours_A": "2 Ti at 2.59, 1 Ti at 2.68", "height_over_the_clean_slab's_outermost_atom_A": 1.9, "most_displaced_atom_of_the_slab": "Ti, by 0.10 Å", "adatom's_Hirshfeld_moment_muB_along_the_top_layer's": 0.02, "change_in_the_work_function_eV": 0.0, "adatom's_rough_share_of_the_motion_along_the_path": 0.62, "atoms_around_the_adatom_A": "Au 0.00 0.00 0.00; Ti -0.25 1.67 -1.97; Ti 1.33 -1.05 -1.97; Ti -1.68 -0.97 -1.85; Ti 2.76 1.59 -1.84; Ti -0.23 -0.13 -4.03; Ti -0.21 -3.59 -1.87; Ti -3.22 1.62 -1.87"}}, "clean_surface": {"work_function_eV": {"PBEsol": 4.32, "r²SCAN+rVV10": 3.99, "RPBE": 3.9}, "top_layer's_d_band_centre_from_the_Fermi_level_eV": {"PBEsol": {"Ti": 1.0}}, "largest_Hirshfeld_moment_of_an_atom_muB": {"PBEsol": 0.96, "r²SCAN+rVV10": 1.79, "RPBE": 1.29}}, "free_atom": {"moment_muB": {"PBEsol": 1.0, "r²SCAN+rVV10": 1.0, "RPBE": 1.0}}, "run_times": ["r²SCAN+rVV10 relaxation of a bulk metal in the DFT code (2 atoms): 12 s on 8 vCPUs (AMD EPYC).", "r²SCAN+rVV10 relaxation of a clean slab (64 atoms): 1,279 s on 16 vCPUs (AMD EPYC).", "PBEsol relaxation of a bulk metal in the DFT code (2 atoms): 9 s on 8 vCPUs (AMD EPYC).", "PBEsol relaxation of a clean slab, 2 runs (64 atoms): 198 to 761 s each on 16 vCPUs (Intel Xeon).", "search for sites and paths on the learned potential PET-MAD-S v1.6.0 (65 atoms): 266 s on 8 vCPUs (Intel Xeon).", "PBEsol single points that steer the search in the DFT code, 3 runs (65 atoms): 15 to 20 s each on one H100.", "search for sites and paths on the learned potential PET-MAD-S v1.6.0, corrected to the DFT points so far, 4 runs (65 atoms): 65 to 387 s each on 8 vCPUs (AMD EPYC, Intel Xeon).", "PBEsol points that settle a minimum, and its search for lower states, in the DFT code, 2 runs (65 atoms): 41 to 45 s each on one H100.", "PBEsol points that settle a saddle, and its search for lower states, in the DFT code (65 atoms): 47 s on one H100.", "PBEsol single point of a clean slab, with the search for lower states, in the DFT code (64 atoms): 984 s on 16 vCPUs (AMD EPYC 9755).", "PBEsol states of a free atom in the DFT code (1 atoms): 10 s on 8 vCPUs (AMD EPYC).", "PBEsol single points for the adatom's vibrations in the DFT code, 2 runs (65 atoms): 29 to 30 s each on one H100.", "r²SCAN+rVV10 single point of a clean slab, with the search for lower states, in the DFT code (64 atoms): 463 s on 16 vCPUs (AMD EPYC).", "r²SCAN+rVV10 states of a free atom in the DFT code (1 atoms): 21 s on 8 vCPUs (AMD EPYC).", "r²SCAN+rVV10 points that settle a minimum, and its search for lower states, in the DFT code, 2 runs (65 atoms): 46 to 103 s each on one H100.", "r²SCAN+rVV10 points that settle a saddle, and its search for lower states, in the DFT code (65 atoms): 70 s on one H100.", "RPBE relaxation of a bulk metal in the DFT code (2 atoms): 9 s on 8 vCPUs (AMD EPYC).", "RPBE relaxation of a clean slab, 2 runs (64 atoms): 195 to 349 s each on 16 vCPUs (AMD EPYC, AMD EPYC 9755).", "RPBE single point of a clean slab, with the search for lower states, in the DFT code (64 atoms): 366 s on 16 vCPUs (AMD EPYC).", "RPBE states of a free atom in the DFT code (1 atoms): 9 s on 8 vCPUs (AMD EPYC).", "RPBE points that settle a minimum, and its search for lower states, in the DFT code, 2 runs (65 atoms): 40 to 47 s each on one H100.", "RPBE points that settle a saddle, and its search for lower states, in the DFT code (65 atoms): 82 s on one H100."]}